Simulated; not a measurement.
{"formula": "Ca3Au9Zn2", "space_group": "Immm", "property": "electric field gradients and quadrupole couplings", "method": {"name": "r²SCAN", "program": "dft", "known_error": "These runs use's own PAW data, which differ from the ground state's."}, "notes": ["The gradients are for atoms at rest. Vzz is the tensor's principal value of largest size. A coupling is the size of eQVzz/h, for the isotope's tabulated quadrupole moment Q (Stone, IAEA, INDC(NDS)-0833, 2021). A site's number counts its element's sites in the structure's order.", "Spin–orbit coupling is left out, which can move the gradients at and beside Au. In our tests it moved some heavy elements' by next to nothing, and Bi's in Bi₂Se₃ by over half."], "caution": "Some of these results are doubtful; see the notes after them.", "structure": {"cell": {"a": 4.206, "b": 10.569, "c": 12.974}, "sites": [["Ca", "2a", 0, 0, 0], ["Ca", "4i", 0, 0, 0.3032], ["Au", "2d", 0.5, 0, 0.5], ["Au", "8l", 0, 0.2933, 0.1276], ["Au", "8l", 0, 0.3724, 0.3405], ["Zn", "4h", 0, 0.2145, 0.5]], "relaxed_in": "r²SCAN", "starting_structure": "a calculated one from the Alexandria database"}, "values": {"sites": {"Ca1": {"Vzz_1e21_V_per_m2": 1.2, "asymmetry": 0.27, "isotope": "43Ca", "quadrupole_coupling_size_MHz": 1.18, "highest_NQR_line_MHz": 0.251}, "Ca2": {"Vzz_1e21_V_per_m2": -1.95, "asymmetry": 0.04, "isotope": "43Ca", "quadrupole_coupling_size_MHz": 1.92, "highest_NQR_line_MHz": 0.412}, "Au1": {"Vzz_1e21_V_per_m2": 27.2, "asymmetry": 0.33, "Vzz_axis": "along a", "isotope": "197Au", "quadrupole_coupling_size_MHz": 360, "highest_NQR_line_MHz": 183}, "Au2": {"Vzz_1e21_V_per_m2": 10.8, "asymmetry": 0.25, "Vzz_axis": "at 60° to its shortest bond (to Zn)", "isotope": "197Au", "quadrupole_coupling_size_MHz": 143, "highest_NQR_line_MHz": 72.0}, "Au3": {"Vzz_1e21_V_per_m2": -21.5, "asymmetry": 0.03, "Vzz_axis": "towards a neighbouring Au", "isotope": "197Au", "quadrupole_coupling_size_MHz": 284, "highest_NQR_line_MHz": 142}, "Zn": {"Vzz_1e21_V_per_m2": 4.73, "asymmetry": 0.57, "isotope": "67Zn", "quadrupole_coupling_size_MHz": 14.0, "highest_NQR_line_MHz": 3.96}}}, "ground_state": {"method": "r²SCAN", "program": "dft", "energy_above_hull_meV_per_atom": 39, "magnetic_order": "none"}, "notes_on_the_results": {"notes": ["By Löwdin's projections in the DFT code, Au1's d orbitals hold 9.76 electrons, and dxy + dx²−y² − (dxz + dyz)/2 − dz² is −0.04, with z along the axis of Vzz; Au2's d orbitals hold 9.76 electrons, and dxy + dx²−y² − (dxz + dyz)/2 − dz² is −0.02, with z along the axis of Vzz; Au3's d orbitals hold 9.74 electrons, and dxy + dx²−y² − (dxz + dyz)/2 − dz² is +0.02, with z along the axis of Vzz. These counts move charge from anions to cations, so they compare only between sites with like neighbours, and to about 0.03 electron. A positive imbalance makes Vzz more positive, but uneven p orbitals, which aren't counted, often outweigh it.", "The gradient at Au1, Au2 and Au3 is less sure than the known error says. Those of linear gold(I) were 11 to 38% too small, and those of square-planar gold(III) up to 1.9 mm/s off, most of all where the measured one is near zero.", "At Ca1, Ca2 and Zn, a coarser mesh of k-points may change the gradient by up to a quarter, or by 0.04 × 10²¹ V/m² where it is small."]}, "run_times": {"this_property": ["r²SCAN single point with electric field gradients (14 atoms, 648 k-points): 2.6 min on 4 vCPUs (Intel Xeon).", "r²SCAN single point with electric field gradients on a coarser k-mesh as a check (14 atoms, 288 k-points): 2.0 min on 4 vCPUs (Intel Xeon).", "r²SCAN single point (14 atoms, 288 k-points): 16 s on 16 vCPUs (AMD EPYC).", "Together these used 23 vCPU-minutes."]}}